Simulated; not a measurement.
{"formula": "Hg2Mo2TeO9", "space_group": "P2_1/c", "property": "Bader charges", "method": {"name": "r²SCAN, with Bader's analysis of the density", "program": "our DFT code", "known_error": "In our tests on over 100 crystals, our DFT code's and VASP's mean charges of an element differed by 0.01 e in the median, and by about 0.3 e at most, in perchlorates, where our DFT code's match a calculation with all the electrons."}, "notes": ["Sites are numbered by element in the order of the structure's list, and are given only where an element's atoms differ by 0.05 e or more.", "A Bader charge is not an oxidation state: in a salt it's usually smaller, and in an alloy it also counts how the atoms share the space.", "Our own script averages the atoms' charges, and gives any maximum of the density on a bond between two like atoms of a non-metal or metalloid to those atoms.", "The values leave out spin–orbit coupling.", "The remaining notes are on the crystal's structure and ground state.", "The gap in r²SCAN is typically 20 to 30% too narrow, by our tests."], "structure": {"cell": {"a": 9.625, "b": 7.745, "c": 11.361, "beta": 93.01}, "sites": [["Hg", "4e", 0.0457, 0.1502, 0.0749], ["Hg", "4e", 0.155, 0.5281, 0.3118], ["Mo", "4e", 0.2518, 0.0509, 0.3756], ["Mo", "4e", 0.3361, 0.7378, 0.5948], ["Te", "4e", 0.4264, 0.2124, 0.6959], ["O", "4e", 0.1079, 0.5738, 0.848], ["O", "4e", 0.1608, 0.7345, 0.1125], ["O", "4e", 0.1965, 0.2006, 0.4802], ["O", "4e", 0.2338, 0.1843, 0.234], ["O", "4e", 0.3458, 0.5051, 0.2217], ["O", "4e", 0.3435, 0.563, 0.5039], ["O", "4e", 0.3672, 0.5848, 0.979], ["O", "4e", 0.3771, 0.6236, 0.7489], ["O", "4e", 0.4507, 0.2077, 0.3558]], "relaxed_in": "r²SCAN", "starting_structure": "a calculated one from the Materials Cloud three-dimensional crystals database, as copied in the data set Massive Atomic Diversity"}, "values": {"mean_charges_e": {"Hg": 0.7, "Mo": 2.78, "Te": 2.44, "O": -1.04}, "charges_of_unlike_sites_e": {"O1": -0.87, "O2": -0.89, "O3": -0.97, "O4": -1.13, "O5": -1.17, "O6": -0.87, "O7": -1.1, "O8": -1.2, "O9": -1.22}, "mean_basin_volumes_Å3": {"Hg": 23.2, "Mo": 9.3, "Te": 17.6, "O": 14.3}}, "ground_state": {"method": "r²SCAN", "program": "our DFT code", "energy_above_hull_meV_per_atom": 3, "magnetic_order": "none"}, "run_times": {"this_property": ["Our DFT code, r²SCAN single point with Bader charges (56 atoms, 48 k-points): 88 s on 16 vCPUs (Intel Xeon)."]}}